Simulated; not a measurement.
{"material": "amorphous La₃₄Al₇Te₅₉ oxide", "family": "optical oxide films and glasses", "design": {"base": "Te", "second": "La", "second_percent": 34, "third": "Al", "third_percent": 7, "fourth": null, "fourth_percent": 0}, "nominal_atomic_percent": {"Al": 2.5, "La": 12.16, "O": 64.22, "Te": 21.11}, "method": "The learned potential PET-MAD-S 1.6 cooled 6 melts of about 100 atoms (starting temperature 3200 to 3800 K) at 71 to 85 K/ps, with its pressure corrected to DFT's, to 45% of their starting temperature, and then to 300 K in a few ps. r²SCAN+rVV10 then relaxed each glass's atoms and volume at 0 K. Springs kept the hot anions from pairing. So fast a quench leaves more disorder than a real glass has, and the composition may really crystallise or unmix. VASP then calculated the cells in r²SCAN+rVV10 at one k-point, without spin. A cell counts as relaxed if no force is over 0.15 eV/Å. A learned potential proposes how the ions follow a strain or a field, and directions in which it slides are pinned. That can leave one cell's modulus a fifth too high. The moduli are Voigt's averages, an upper bound. Neighbours are counted within 1.32 times the cation's usual distance to its three nearest anions, and their means are over the cations. The mean bond length averages each kind of bond's median. The formation energy is from the elements' crystals and molecules, whose runs had their own cutoff and k-meshes, with no correction. The electrons' responses are plain r²SCAN's. The spectrum is of independent electrons on a finer mesh, with the empty bands raised by HSE06's shift. Tauc's line is fitted where α is 30,000 to 200,000 per cm, and no gap is given where it ends well below the cells' lowest transitions. The index is at 633 nm, from ε∞ in a finite field, with that spectrum's dispersion.", "check_against_measurements": {"summary": "Against measurements on dense films and bulk glasses of oxides and oxynitrides, this method's mean error, and its root-mean-square error in a change, were: density 1% low and 5% (45 cases); Young's modulus 18% low and 21% (29 cases); index 1% high and 3% (34 cases); dielectric constant κ 3% low and 37% (76 cases); Tauc gap 13% low and 23% (31 cases, and 1 with no value). Over amorphous materials of all sorts, they were 1% high and 2% for 50 bond lengths, and 1% high and 13% for 53 coordination numbers. No formation energy or thermal conductivity was compared.", "properties": {"density": {"bar": "met", "least_change_taken_as_resolved": "12%"}, "Young's modulus": {"bar": "missed, with an error in a change of 21% (23% among films), against a bar of 11% and 64% for predicting no change", "least_change_taken_as_resolved": "26%"}, "refractive index": {"bar": "missed, with an error in a change of 4.1% among films, against a bar of 3.5% and 19% for predicting no change", "least_change_taken_as_resolved": "7%"}, "dielectric constant κ": {"bar": "missed, with an error in a change of 37% (45% among films), against a bar of 15% and 90% for predicting no change", "least_change_taken_as_resolved": "57%"}, "Tauc gap": {"bar": "missed, with an error in a change of 23%, against a bar of 9% and 39% for predicting no change", "least_change_taken_as_resolved": "26%"}, "mean bond length": {"bar": "missed, with an error in a change of 2.7% among films, against a bar of 2% and 22% for predicting no change", "least_change_taken_as_resolved": "4%"}, "mean coordination number": {"bar": "missed, with an error in a change of 13% (15% among films), against a bar of 10% and 69% for predicting no change", "least_change_taken_as_resolved": "17%"}}}, "known_limit": "In the comparison with measurements, five of nine films with much La or Zr had a calculated κ of 1.6 to 1.8 times the measured one, though two of LaLuO₃ had a third too little. So a rise in κ that comes from adding either may not be real.", "density_g_per_cm3": {"mean": 5.494, "standard_error": 0.076, "cells": 6}, "youngs_modulus_gpa": {"mean": 46.738, "standard_error": 2.208, "cells": 6}, "refractive_index": {"mean": 2.042, "standard_error": 0.01, "cells": 4}, "static_dielectric_constant": {"mean": 16.525, "standard_error": 0.436, "cells": 4}, "tauc_gap_ev": {"mean": 3.762, "standard_error": 0.06, "cells": 4}, "mean_coordination": {"mean": 5.014, "standard_error": 0.042, "cells": 6}, "mean_bond_length_angstrom": {"mean": 2.223, "standard_error": 0.004, "cells": 6}, "formation_energy_ev_per_atom": {"mean": -2.128, "standard_error": 0.017, "cells": 6}, "reuss_lower_bound_on_youngs_modulus_gpa": 36.012, "neighbours": {"Al": {"O": {"number": 4.6, "median_distance_angstrom": 1.811}}, "La": {"O": {"number": 7.753, "median_distance_angstrom": 2.529}}, "O": {"Al": {"number": 0.179, "median_distance_angstrom": 1.811}, "La": {"number": 1.466, "median_distance_angstrom": 2.529}, "Te": {"number": 1.148, "median_distance_angstrom": 1.897}}, "Te": {"O": {"number": 3.488, "median_distance_angstrom": 1.897}}}, "spectrum": {"note": "Near and below the gap it includes the defect states that so fast a quench leaves.", "photon_energy_ev": [2.8, 3.3, 3.8, 4.3, 4.8, 5.3, 5.8, 6.3, 6.8], "epsilon_2": [0.0, 0.0, 0.051, 0.403, 1.246, 2.14, 3.268, 4.057, 4.502]}, "notes_on_the_results": {"remarks": ["HSE06's highest filled and lowest empty levels at Γ, which may be a defect's, lie 4.14, 3.76, 3.57, 3.87 eV apart in the cells. It puts the six levels on each side of the gap 0.88 eV further apart, on average, than r²SCAN does.", "Tauc's line is fitted to the cells' mean r²SCAN spectrum of independent electrons, raised by that much, where α is 30,000 to 200,000 cm⁻¹. α first reaches 10,000 cm⁻¹ at 3.95 eV and 100,000 cm⁻¹ at 4.70 eV.", "The cells' own indices are 2.036, 2.016, 2.050, 2.064, and those cells' mean density is 5.529 g/cm³."]}, "run_times": ["melt and quench on the learned potential PET-MAD-S 1.6 (with VASP's single points, to correct its pressure), 6 runs (98 to 103 atoms): 3,848 to 8,140 s each on 4 vCPUs (AMD EPYC, Intel Xeon).", "r²SCAN+rVV10 relaxation in VASP, 6 runs (98 to 103 atoms): 881 to 2,777 s each on 16 vCPUs (AMD EPYC).", "r²SCAN response to a field in VASP, 4 runs (98 to 103 atoms): 1,598 to 5,006 s each on 16 vCPUs (AMD EPYC, Intel Xeon).", "r²SCAN+rVV10 force constants in VASP, 4 runs (98 to 103 atoms): 1,165 to 1,629 s each on 16 vCPUs (AMD EPYC).", "r²SCAN+rVV10 elastic constants in VASP, 6 runs (98 to 103 atoms): 1,545 to 3,472 s each on 16 vCPUs (AMD EPYC).", "HSE06 levels in VASP, 4 runs (98 to 103 atoms): 267 to 564 s each on 16 vCPUs (AMD EPYC).", "r²SCAN optical spectrum in VASP, 4 runs (98 to 103 atoms): 639 to 1,551 s each on 16 vCPUs (AMD EPYC, Intel Xeon)."]}